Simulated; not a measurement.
{"formula": "Co7Sn8", "space_group": "P2/m", "property": "Bader charges", "method": {"name": "r²SCAN, with Bader's analysis of the density", "program": "our DFT code", "known_error": "In our tests on over 100 crystals, our DFT code's and VASP's mean charges of an element differed by 0.01 e in the median, and by about 0.3 e at most, in perchlorates, where our DFT code's match a calculation with all the electrons."}, "notes": ["Sites are numbered by element in the order of the structure's list, and are given only where an element's atoms differ by 0.05 e or more.", "A Bader charge is not an oxidation state: in a salt it's usually smaller, and in an alloy it also counts how the atoms share the space.", "Our own script averages the atoms' charges, and gives any maximum of the density on a bond between two like atoms of a non-metal or metalloid to those atoms.", "Electrons between the atoms, as in an electride, count as an atom's unless the density has a maximum there.", "The values leave out spin–orbit coupling.", "The remaining notes are on the crystal's structure and ground state.", "r²SCAN puts the magnetic metals Cr, Fe and Co too low in energy beside many of their compounds, so one that has been made can seem unstable, most of all where that element is among its competing phases. r²SCAN puts grey tin, the reference for Sn, about 0.1 eV per atom too far below white tin, the metal (against the real difference in Mehl et al., arXiv:2010.07168). So a metal's formation energy can be about 0.1 eV too high for each Sn atom, as our fit to measured intermetallics also finds, with a wide scatter. That changes its energy above the hull only where elemental Sn is a competing phase.", "r²SCAN can give a metal moments that are too large, or that the real one lacks, and can choose the wrong order."], "caution": "The crystal's structure or ground state is in some doubt; see the notes after the results.", "values": {"mean_charges_e": {"Co": -0.28, "Sn": 0.25}, "charges_of_unlike_sites_e": {"Co1": -0.35, "Co2": -0.34, "Co3": -0.46, "Co4": -0.21, "Co5": -0.2, "Sn1": 0.23, "Sn2": 0.24, "Sn3": 0.32, "Sn4": 0.21}, "mean_basin_volumes_Å3": {"Co": 13.4, "Sn": 20.4}}, "structure": {"cell": {"a": 5.259, "b": 4.013, "c": 12.394, "beta": 100.49}, "sites": [["Co", "1a", 0, 0, 0], ["Co", "1d", 0.5, 0, 0], ["Co", "1f", 0, 0.5, 0.5], ["Co", "2m", 0.3432, 0, 0.2182], ["Co", "2n", 0.134, 0.5, 0.2862], ["Sn", "2m", 0.1669, 0, 0.8208], ["Sn", "2m", 0.2355, 0, 0.4341], ["Sn", "2n", 0.2774, 0.5, 0.073], ["Sn", "2n", 0.349, 0.5, 0.6671]], "relaxed_in": "r²SCAN", "starting_structure": "a guess, made by putting other elements into another crystal's structure, and relaxing or resizing it with learned potentials"}, "ground_state": {"method": "r²SCAN", "program": "our DFT code", "energy_above_hull_meV_per_atom": 80, "magnetic_order": "ferromagnetic", "kind_of_order_is_decided_in_this_method": false}, "notes_on_the_results": {"notes": ["The remaining notes are on the crystal's structure and ground state.", "The magnetic order is undecided, since the lowest states are too close to rank with confidence."]}, "run_times": {"this_property": ["Our DFT code, r²SCAN single point with Bader charges (15 atoms, 384 k-points, spin-polarised): 78 s on 16 vCPUs (AMD EPYC)."]}}